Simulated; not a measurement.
{"formula": "La3ScO6", "space_group": "Cmc2_1", "property": "relaxed structure and formation energy", "method": {"name": "r²SCAN", "program": "dft", "known_error": "On oxides and halides in our tests, it missed measured formation enthalpies by 0.07 eV per atom and volumes by 1% on average. Its competing phases and elements may have used any of our builds. Put on one zero, their energies agreed within 0.13 meV per atom in nine of ten, but about one magnetic run in fifty ended in another state."}, "notes": ["A learned potential took the relaxation's first steps, and DFT finished it. No distortion of lower symmetry was looked for, except any that an order of spins or orbitals brings, so the crystal may be unstable against one.", "The hull is built from a list of measured and predicted phases of these elements, in the same method. Most of those were relaxed by a learned potential and then loosely by DFT, which in a few left the potential's cell as it was.", "In our tests the cohesive energies of 22 transition metals missed by 0.4 eV per atom on average, and a compound carries its elements' errors in proportion.", "A label such as La1 counts that element's sites, in the structure's order.", "The formation energy is relative to double hcp La, hcp Sc (ferromagnetic in r²SCAN, unlike the real metal; the moments lower that metal by about 40 meV per Sc atom) and O₂ molecules.", "The relaxed crystal is itself among the listed phases, one from the Materials Project.", "The gap in r²SCAN is typically 20 to 30% too narrow, by our tests."], "values": {"formation_energy_eV_per_atom": -3.696, "energy_above_hull_meV_per_atom": 62, "cohesive_energy_eV_per_atom": 6.98, "band_gap_eV": 4.37, "gap_is_direct": false, "least_direct_gap_eV": 4.39, "density_g_per_cm3": 5.68, "volume_Å3_per_atom": 16.3, "magnetic_order": "none", "dimensions_of_bonding": 3, "is_polar": true, "nearest_neighbours_Å": {"Sc–O": 1.97, "La–O": 2.36}, "neighbours": {"La1 and La2": "7 O at 2.36 to 2.77 Å", "Sc": "4 O (2 at 1.97, 1 at 1.99 and 1 at 2.02 Å) [ScO₄, with angles of 95, 98, 116 and 127°]", "O1 and O3": "1 Sc at 1.97 to 2.02 Å and 3 La at 2.43 to 2.62 Å", "O2": "1 Sc at 1.99 Å and 4 La (2 at 2.69 and 2 at 2.77 Å)", "O4": "4 La (1 at 2.36, 1 at 2.39 and 2 at 2.44 Å)"}, "shortest_distances_of_other_pairs_Å": {"La–Sc": 3.43, "La–La": 3.68}, "lowest_mixture_of_other_formulas": [{"formula": "La2O3", "space_group": "P-3m1", "share_of_atoms": 0.5, "formation_energy_eV_per_atom": -3.683, "structure_is_from": "the Materials Project"}, {"formula": "LaScO3", "space_group": "Pnma", "share_of_atoms": 0.5, "formation_energy_eV_per_atom": -3.833, "structure_is_from": "the Materials Project"}], "energy_above_that_mixture_meV_per_atom": 62}, "structure": {"cell": {"a": 9.439, "b": 11.848, "c": 5.83}, "sites": [["La", "4a", 0, 0.1046, 0], ["La", "8b", 0.1948, 0.393, 0.0387], ["Sc", "4a", 0, 0.3117, 0.5695], ["O", "4a", 0, 0.284, 0.2276], ["O", "4a", 0, 0.4599, 0.7304], ["O", "8b", 0.1539, 0.239, 0.7431], ["O", "8b", 0.1598, 0.0124, 0.2714]], "relaxed_in": "r²SCAN", "before_relaxation": {"source": "a calculated one from the Alexandria database", "space_group": "Cmc2_1", "cell": {"a": 9.485, "b": 11.89, "c": 5.839}, "sites": [["La", "4a", 0, 0.1043, 0], ["La", "8b", 0.1949, 0.3926, 0.0387], ["Sc", "4a", 0, 0.3115, 0.57], ["O", "4a", 0, 0.2843, 0.2252], ["O", "4a", 0, 0.4591, 0.7338], ["O", "8b", 0.1542, 0.2383, 0.7437], ["O", "8b", 0.1596, 0.0125, 0.2717]]}}, "notes_on_the_results": {"notes": ["Through its 7 O, La1 shares edges with 8 La and 1 Sc, and corners with 2 La and 1 Sc. Through its 7 O, La2 shares a face with 1 La, edges with 5 La and 1 Sc, and corners with 5 La and 3 Sc. Through its 4 O, Sc shares edges with 3 La, and corners with 7 La.", "Another structure of this formula, one from the Materials Project in space group R-3, lies 18 meV per atom below the crystal. That structure has a formation energy of −3.714 eV per atom and 16.5 Å³ per atom, and is listed with 20 atoms in its primitive cell. On its own mesh of k-points, that structure's gap is 4.5 eV in r²SCAN.", "No moments survive from a start with parallel spins.", "The band gap is indirect, from a point near k = (0.44, 0, 0) to Γ. At their nearest, the two edges' k-points lie 0.30 Å⁻¹ apart. The least direct gap lies at Γ. Here k is in the reciprocal axes of the conventional cell."]}, "run_times": {"relaxation_and_ground_state": ["The learned potential PET-MAD, first guess at the structure, which DFT may not use (20 atoms): 21 s on 4 vCPUs (AMD EPYC).", "r²SCAN single point, 2 runs (20 atoms): 27 s (32 k-points, spin-polarised) and 38 s (120 k-points) on 4 vCPUs (AMD EPYC).", "r²SCAN relaxation (20 atoms, 32 k-points, 5 steps): 10 s on 16 vCPUs (AMD EPYC).", "r²SCAN single point with band energies (20 atoms, 32 k-points, bands at 56 k-points): 19 s on 16 vCPUs (AMD EPYC).", "r²SCAN single point with band energies (20 atoms, 32 k-points, bands at 11 k-points): 20 s on 4 vCPUs (AMD EPYC).", "Together these used 15 vCPU-minutes."]}}